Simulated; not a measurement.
{"formula": "Fe4RhPd", "space_group": "F-43m", "property": "orbital make-up of the electronic states", "method": {"name": "r²SCAN, with Löwdin's projections of the states", "program": "our DFT code", "known_error": "In our tests on 61 crystals, our DFT code and VASP agreed within 0.05 eV on a centre and 1 point on a share nine times in ten, but another choice of orbitals often changes a share by 10 to 60% of itself, and typically moves a centre by 0.1 eV, or by 0.3 for an early metal's d and 0.7 for a metal's p."}, "notes": ["Our DFT code projects the states on free atoms' orbitals, made orthogonal by Löwdin's method, and our own script averages over energy, so counts and shares are approximate.", "A shell's centre is the mean energy of the middle 80% of its filled states, over all its element's atoms, and its marks are the means around their 10% and 90% points. Its count includes its share of the bonds, so a formally empty shell has one too.", "Energies are from the Fermi level, and states are counted down to −12 eV. A shell may have gaps between its marks, so its centre is a mean and needn't be a level. Weight in a distant band can pull a mark far out, and the centre too.", "Densities of states are of both spins, and are converged to about 5%, except beside narrow peaks and in dips. Those at the Fermi level are averaged over about 0.1 eV, so beside a steep edge they take in its tail.", "The rest of the states lies in shells that aren't named, such as most elements' outer s, or in no orbital, as between the atoms. Most metals' empty p shells aren't projected on, so their neighbours' counts and shares take in part of that weight.", "The remaining notes are on the crystal's structure and ground state.", "r²SCAN puts the magnetic metals Cr, Fe and Co too low in energy beside many of their compounds, so one that has been made can seem unstable, most of all where that element is among its competing phases.", "r²SCAN can give a metal moments that are too large, or that the real one lacks, and can choose the wrong order."], "caution": "The crystal's structure or ground state is in some doubt; see the notes after the results.", "structure": {"cell": {"a": 6.759}, "sites": [["Fe", "16e", 0.6256, 0.6256, 0.6256], ["Rh", "4a", 0, 0, 0], ["Pd", "4c", 0.25, 0.25, 0.25]], "relaxed_in": "r²SCAN", "starting_structure": "a calculated one from the Alexandria database"}, "values": {"filled_shells": {"Fe 3d": {"electrons_per_atom": 6.7, "centre_eV": -2.62, "lower_mark_eV": -4.8, "upper_mark_eV": -0.7}, "Rh 4d": {"electrons_per_atom": 8.4, "centre_eV": -2.26, "lower_mark_eV": -4.5, "upper_mark_eV": -0.7}, "Pd 4d": {"electrons_per_atom": 9.3, "centre_eV": -3.12, "lower_mark_eV": -4.8, "upper_mark_eV": -1.2}}, "states_at_the_fermi_level_per_eV_per_atom": 0.48, "mean_states_per_eV_per_atom_in_ranges_from_the_fermi_level": {"−1.5 to 0 eV": 1.38, "−0.3 to 0 eV": 0.5, "0 to 0.3 eV": 0.47, "0 to 1.5 eV": 0.58}, "shares_at_the_fermi_level_percent": {"Fe 3d": 61, "Rh 4d": 15, "Pd 4d": 7, "the rest": 17}, "states_at_the_fermi_level_per_eV_per_atom_of_its_element": {"Fe 3d": 0.44, "Rh 4d": 0.43, "Pd 4d": 0.19}}, "ground_state": {"method": "r²SCAN", "program": "our DFT code", "energy_above_hull_meV_per_atom": 146, "magnetic_order": "ferromagnetic"}, "notes_on_the_results": {"notes": ["Within 1.5 eV of the Fermi level the density of states, per eV and atom and averaged over about 0.1 eV, is highest (2.64) at −0.95 eV. It stays above half of that from −1.18 to −0.48 eV. Within 1.5 eV of the Fermi level it is lowest (0.26) at +0.75 eV.", "The remaining notes are on the crystal's structure and ground state.", "The ground state leaves out spin–orbit coupling, which is strong on Rh, and can change or remove the moments, and with them the order and any gap."]}, "run_times": {"this_property": ["Our DFT code, r²SCAN single point with density of states (6 atoms, 9×9×9 k-mesh, 17×17×17 k-mesh for the density of states, spin-polarised): 62 s on 4 vCPUs (AMD EPYC)."]}}